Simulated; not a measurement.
{"formula": "MnIr3Al4", "space_group": "Pmmm", "property": "surface energy and work function", "of": {"face": "(0 1 1)", "terminations": ["half a plane of MnAl, with IrAl at 0.95 Å beneath it as cut", "half a plane of MnAl, with IrAl at 0.95 Å beneath it as cut"]}, "method": {"name": "r²SCAN on a slab", "program": "dft", "known_error": "In our r²SCAN tests on four faces of Fe and Ni, work functions were 0.25 to 1.0 eV too low, and Fe's mean surface energy matched measurement; other magnets' are untested."}, "notes": ["The slab was started in the crystal's magnetic order, and no other was tried at the face.", "The surface stress is rough: in our test on one face of a metal, it went from 0.8 to 1.9 N/m with the mesh and the thickness.", "The moments are sizes, for each element's outermost atoms, however deep those lie. Each is within a sphere whose radius is about 0.4 of its atom's shortest bond, so a change in that bond at the face changes the value by that alone.", "The cut leaves half of one plane on each side, and a face that ends in a whole plane can have very different values.", "The cut breaks 28.2 Ir–Al (2.59 to 2.61 Å), 14.1 Al–Al (3.00 to 3.01 Å), 14.1 Mn–Al (2.59 to 2.61 Å), 7.0 Ir–Ir (3.01 Å) and 7.0 Mn–Ir (2.99 Å) bonds per nm², for the two new faces together.", "The slab's two sides end in the same planes, but their atoms may lie differently, so its energy and stress are their means, and any pair of numbers has one for each.", "The slab is bare and stoichiometric. A learned potential (PET-OMat) chose its cut and starting positions, from which r²SCAN relaxed it, with its middle held. A reconstruction may have been missed, and no other thickness was tried.", "The values leave out spin–orbit coupling.", "The remaining notes are on the crystal's structure and ground state.", "r²SCAN can give a metal moments that are too large, or that the real one lacks, and can choose the wrong order."], "values": {"mean_surface_energy_J_per_m2": 2.13, "work_function_eV": [4.13, 3.97], "mean_tensile_surface_stress_averaged_over_directions_N_per_m": 1.3, "outer_atoms_move_out_from_slab_middle_A": [{"Mn": 0.2, "Al": -0.11}, {"Mn": 0.2, "Al": -0.17}], "moment_within_spheres_of_topmost_atoms_μB": [{"Mn": 4.15}, {"Mn": 4.12}], "their_moment_within_spheres_in_the_crystal_μB": [{"Mn": 3.1}, {"Mn": 3.1}]}, "structure": {"cell": {"a": 2.989, "b": 4.235, "c": 8.507}, "sites": [["Mn", "1a", 0, 0, 0], ["Ir", "1c", 0, 0, 0.5], ["Ir", "2r", 0, 0.5, 0.2488], ["Al", "1f", 0.5, 0.5, 0], ["Al", "1h", 0.5, 0.5, 0.5], ["Al", "2s", 0.5, 0, 0.2508]], "relaxed_in": "r²SCAN", "starting_structure": "a calculated one from the Alexandria database", "slab": {"atoms": 48, "thickness_A": 11.4, "surface_cell": {"a": 2.99, "b": 19.01, "gamma": 90.0}}}, "ground_state": {"method": "r²SCAN", "program": "dft", "energy_above_hull_meV_per_atom": 59, "magnetic_order": "ferromagnetic"}, "notes_on_the_results": {"notes": ["Another cut of this face gives 2.09 J/m², as the mean of its two sides."]}, "run_times": {"this_property": ["The learned potential PET-OMat, first guess at the structure, which DFT may not use (8 atoms): 16 s on 4 vCPUs (AMD EPYC).", "The learned potential PET-OMat, screening and relaxations of candidate slabs, 3 runs (at most 96 atoms): from 34 s (1 face) to 2.4 min (12 faces) on 16 vCPUs (AMD EPYC), summing to 3.7 min.", "r²SCAN relaxation in a fixed cell, 5 runs (spin-polarised, cell with vacuum): from 44 s (16 atoms, 117 k-points, 6 steps) to 3.6 min (48 atoms, 26 k-points, 6 steps) on 16 vCPUs, summing to 7.6 min.", "r²SCAN single point, 9 runs (spin-polarised): from 13 s (8 atoms, 2,128 k-points) to 3.0 min (48 atoms, 57 k-points, cell with vacuum) on 16 vCPUs, summing to 8.7 min.", "Together these used 5.4 vCPU-hours.", "These runs were for 5 cuts of its faces together."]}}